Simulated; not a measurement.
{"formula": "C8H12O8Si", "space_group": "P-42_1c", "property": "orbital make-up of the electronic states", "method": {"name": "r²SCAN+rVV10, with Löwdin's projections of the states", "program": "our DFT code", "known_error": "In our tests on 61 crystals, our DFT code and VASP agreed within 0.05 eV on a centre and 1 point on a share nine times in ten, but another choice of orbitals often changes a share by 10 to 60% of itself, and typically moves a centre by 0.1 eV, or by 0.3 for an early metal's d and 0.7 for a metal's p."}, "notes": ["Our DFT code projects the states on free atoms' orbitals, made orthogonal by Löwdin's method, and our own script averages over energy, so counts and shares are approximate.", "A shell's centre is the mean energy of the middle 80% of its filled states, over all its element's atoms, and its marks are the means around their 10% and 90% points. Its count includes its share of the bonds, so a formally empty shell has one too.", "What a shell has below the lowest energy that is counted, as in the 2s bands of N, O and F, is left out, so its count can be short.", "Energies are from the valence-band top, and states are counted down to −12 eV. A shell may have gaps between its marks, so its centre is a mean and needn't be a level. Weight in a distant band can pull a mark far out, and the centre too.", "The shares of the highest filled and the lowest empty state are means over any states that are degenerate with them. Those within 0.3 eV can differ, since a flatter band nearby can outweigh that state.", "The rest of the states lies in shells that aren't named, such as most elements' outer s, or in no orbital, as between the atoms.", "The remaining notes are on the crystal's structure and ground state.", "In a crystal of molecules, the gap in r²SCAN+rVV10 was typically 35 to 45% narrower than by G₀W₀ in our tests."], "values": {"filled_shells": {"H 1s": {"electrons_per_atom": 0.6, "centre_eV": -3.92, "lower_mark_eV": -7.4, "upper_mark_eV": -2.4}, "Si 3p": {"electrons_per_atom": 0.9, "centre_eV": -6.16, "lower_mark_eV": -9.4, "upper_mark_eV": -2.6}, "C 2p": {"electrons_per_atom": 2.5, "centre_eV": -4.23, "lower_mark_eV": -6.5, "upper_mark_eV": -2.1}, "O 2p": {"electrons_per_atom": 4.7, "centre_eV": -3.3, "lower_mark_eV": -7.4, "upper_mark_eV": -0.3}}, "shares_within_0.3_eV_of_the_valence_band_top_percent": {"O 2p": 87, "C 2p": 9, "H 1s": 2, "the rest": 2}, "shares_within_0.3_eV_of_the_conduction_band_bottom_percent": {"C 2p": 50, "O 2p": 30, "H 1s": 11, "Si 3p": 4, "the rest": 5}, "shares_of_the_highest_filled_state_percent": {"O 2p": 87, "C 2p": 10, "H 1s": 1, "the rest": 2}, "shares_of_the_lowest_empty_state_percent": {"C 2p": 48, "O 2p": 27, "H 1s": 12, "Si 3p": 7, "the rest": 6}}, "structure": {"cell": {"a": 7.034, "c": 11.098}, "sites": [["H", "8e", 0.0679, 0.2147, 0.3482], ["H", "8e", 0.087, 0.6521, 0.2501], ["H", "8e", 0.1211, 0.1531, 0.7003], ["Si", "2a", 0, 0, 0], ["C", "8e", 0.0782, 0.7492, 0.3264], ["C", "8e", 0.1716, 0.6761, 0.9343], ["O", "8e", 0.0849, 0.8433, 0.9048], ["O", "8e", 0.1224, 0.681, 0.5373]], "relaxed_in": "r²SCAN+rVV10", "starting_structure": "a measured one from the Crystallography Open Database"}, "ground_state": {"method": "r²SCAN+rVV10", "program": "our DFT code", "energy_above_hull_meV_per_atom": 179, "magnetic_order": "none"}, "notes_on_the_results": {"notes": ["The remaining notes are on the crystal's structure and ground state.", "Its volume ends 8% smaller than in the measured structure from which it began. The calculation leaves out thermal and zero-point expansion."]}, "run_times": {"this_property": ["Our DFT code, r²SCAN+rVV10 single point with density of states (58 atoms, 48 k-points, 320-point k-mesh for the density of states): 58 s on 16 vCPUs (AMD EPYC)."]}}